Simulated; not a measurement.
{"formula": "Ba3Sn2", "space_group": "P4_32_12", "property": "point defect", "of": {"defect": "As on Sn's site"}, "method": {"name": "HSE06 supercell at one k-point, with the atoms held where r²SCAN left them after a search in PBEsol, and corrected for its size", "program": "VASP 6.6.1, with our DFT code for the band gap and the permittivities, and pydefect 0.10.1 for the correction"}, "notes": ["Charges from +1 to −1 were calculated, in a supercell of 80 atoms whose images lie 13.4 Å apart. There, at one mean-value k-point, away from Γ, VASP relaxed eleven defect structures with PBEsol, and then, with r²SCAN, the best at each charge that the defect held. A relaxation stops, often at its first step in the second functional, once it is predicted to gain under 4 meV more in the first or 8 meV in the second, and that gain is counted. One that runs out of steps may have up to 50 meV left. The size correction (after Kumagai and Oba) uses a static permittivity of 27 to 28 by axis.", "Only the nearest neighbours are listed, so longer bonds may be left out."], "caution": "Some of these results are doubtful; see the notes after them.", "values": {"host_band_gap_eV": 0.75, "stable_charges": [1, -1], "further_charges_may_be_stable": true, "transition_levels": [{"charges": "+1/-1", "above_valence_band_eV": 0.71, "below_conduction_band_eV": 0.04}]}, "structure": {"cell": {"a": 6.68, "c": 18.021}, "sites": [["Ba", "4a", 0.1765, 0.1765, 0], ["Ba", "8b", 0.0834, 0.3411, 0.386], ["Sn", "8b", 0.0851, 0.1723, 0.7974]], "relaxed_in": "r²SCAN", "starting_structure": "a calculated one from the Materials Project"}, "ground_state": {"method": "r²SCAN", "program": "our DFT code", "energy_above_hull_meV_per_atom": 0, "magnetic_order": "none"}, "notes_on_the_results": {"notes": ["VASP then ran HSE06 on two of the defect's structures and on the perfect cell, with the atoms held. Those are the states that were stable in r²SCAN or might become so, and the hybrid hasn't tested any other charge. The valence-band top is the perfect cell's highest level, moved by r²SCAN's step from its k-point to the true top, and the gap of 0.8 eV is HSE06's by our DFT code. These values leave out spin–orbit coupling, which narrows the ground state's gap by 0.03 eV.", "As the Fermi level rises through the gap, the defect's charge goes from +1 to −1. (+1/−1) lies 0.71 eV above the valence-band top and 0.04 eV below the conduction-band bottom. It takes more than one electron at once, but there the charge 0 lies 0.02 eV higher by a hydrogen-like estimate, so near that a negative U isn't shown.", "Counting from the valence-band top, the study from r²SCAN's energies, in the same gap, has (+1/−1) at 0.71 eV.", "At a charge of +1, it has 1 Sn at 2.82 Å and 2 Ba at 3.46 Å, where Sn had 1 Sn at 2.97 Å and 2 Ba at 3.55 Å. At a charge of −1, it has 8 Ba at 3.37 to 3.98 Å and 1 Sn at 3.50 Å, where Sn had 1 Sn at 2.97 Å and 6 Ba at 3.54 to 3.77 Å, and lies 0.4 Å off the site.", "The level (+1/−1) lies so near the conduction-band bottom that the charge −1 may not be stable.", "The remaining notes are on the crystal's structure and ground state.", "At its size, the gap in r²SCAN is typically 20 to 40% too narrow, by our tests, and can be under half the real one."], "on_the_method": {"known_error": "Twenty donors' levels were 0.13 eV from measured ones on average, but the eight deeper than 0.1 eV were 0.3 off and the worst 1.2."}}, "run_times": {"this_property": ["Our DFT code, r²SCAN single point (20 atoms, 16 k-points): 16 s on 4 vCPUs (Intel Xeon 6975P-C).", "Our DFT code, r²SCAN single point (20 atoms, 50 k-points): 36 s on 4 vCPUs (Intel Xeon 6975P-C).", "Our DFT code, HSE06 single point with band energies (20 atoms, 16 k-points, bands at 4 k-points): 4.9 min on 32 vCPUs (AMD EPYC).", "Our DFT code, r²SCAN single point with band energies (20 atoms, 36 k-points, bands at 4 k-points): 48 s on 4 vCPUs (Intel Xeon 6975P-C).", "Our DFT code, r²SCAN DFPT Γ-point phonons, permittivity and Born charges with their ground state (20 atoms, 50 k-points, further k-points of its own for the field's response): 5.9 min on 16 vCPUs (AMD EPYC).", "pydefect, finite-size charge corrections, 12 runs: 2 to 3 s each on 4 vCPUs, summing to 28 s.", "Its runs, timed or not, include those on the perfect crystal, and the semilocal search for the defect's structures."]}}